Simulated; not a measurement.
{"formula": "SrPdAgAs2", "space_group": "P4/nmm", "property": "plasma frequency and Fermi velocity", "method": {"name": "r²SCAN", "program": "The DFT code and BoltzTraP2 26.3.1", "known_error": "In our tests on 28 metals, its plasma frequencies missed the measured ones by 13% in the median and were mostly too high, most of all in the magnets Fe and FeSn, at 1.7 and 2.6 times the measured."}, "notes": ["BoltzTraP2 interpolated the bands from 252 irreducible k-points. The sums over the Fermi surface are at 300 K, without spin–orbit coupling. The plasma frequency is Drude's, unscreened. All electrons are taken to have one mean free path λ, which isn't calculated. Correlations that make electrons heavier are left out."], "structure": {"origin_choice": 2, "cell": {"a": 4.479, "c": 10.491}, "sites": [["Sr", "2c", 0.25, 0.25, 0.2583], ["Pd", "2c", 0.25, 0.25, 0.6123], ["Ag", "2a", 0.75, 0.25, 0], ["As", "2b", 0.75, 0.25, 0.5], ["As", "2c", 0.25, 0.25, 0.851]], "relaxed_in": "r²SCAN", "starting_structure": "a calculated one from the Open Quantum Materials Database"}, "values": {"plasma_frequency_eV": 3.63, "rms_fermi_velocity_1e5_m_per_s": 6.22, "resistivity_times_mean_free_path_1e-16_ohm_m2": 24.2, "lowest_plasma_frequency_eV": 2.42, "highest_plasma_frequency_eV": 4.1, "resistivity_times_mean_free_path_along_best_axis_1e-16_ohm_m2": 19.2, "resistivity_times_mean_free_path_along_worst_axis_1e-16_ohm_m2": 50.0}, "ground_state": {"method": "r²SCAN", "program": "dft", "energy_above_hull_meV_per_atom": 5, "magnetic_order": "none"}, "notes_on_the_results": {"notes": ["The plasma frequency is 4.10 eV in the ab plane and 2.42 along c, with a root mean square of 3.63. On their own k-mesh, these sums have 0.27 states per eV and atom at the Fermi level.", "The resistivity times λ is 19.2 × 10⁻¹⁶ Ω m² in the ab plane and 50.0 along c, with a harmonic mean of 24.2."]}, "run_times": {"this_property": ["r²SCAN single point with band energies (10 atoms, 216 k-points, bands at 50 k-points): 18 s on 4 vCPUs (AMD EPYC).", "r²SCAN single point with band energies, 4 runs (10 atoms, 216 k-points): from 15 s (bands at 105 k-points) to 27 s (bands at 320 k-points) on 16 vCPUs (AMD EPYC), summing to 82 s.", "BoltzTraP2, band interpolation and Boltzmann transport, 3 runs (10 atoms, 5 bands): from 4 s (252 irreducible k-points) to 5 s (105 irreducible k-points) on 4 vCPUs (AMD EPYC), summing to 14 s.", "Together these used 24 vCPU-minutes."]}}